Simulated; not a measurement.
{"material": "amorphous Nb₇₄Zr₂₁La₅ oxide", "family": "optical oxide films and glasses", "design": {"base": "Nb", "second": "Zr", "second_percent": 21, "third": "La", "third_percent": 5, "fourth": null, "fourth_percent": 0}, "nominal_atomic_percent": {"La": 1.49, "Nb": 22.12, "O": 70.1, "Zr": 6.28}, "method": "One cell of this glass, which learned potentials quenched from the melt and DFT then relaxed. One cell's values scatter about the glass's. Springs kept the hot anions from pairing. So fast a quench leaves more disorder than a real glass has, and the composition may really crystallise or unmix. VASP then calculated the cells in r²SCAN+rVV10 at one k-point, without spin. A cell counts as relaxed if no force is over 0.15 eV/Å. A learned potential proposes how the ions follow a strain or a field, and directions in which it slides are pinned. That can leave one cell's modulus a fifth too high. The moduli are Voigt's averages, an upper bound. Neighbours are counted within 1.32 times the cation's usual distance to its three nearest anions, and their means are over the cations. The mean bond length averages each kind of bond's median. The formation energy is from the elements' crystals and molecules, whose runs had their own cutoff and k-meshes, with no correction. The electrons' responses are plain r²SCAN's. The spectrum is of independent electrons on a finer mesh, with the empty bands raised by HSE06's shift. Tauc's line is fitted where α is 30,000 to 200,000 per cm, and no gap is given where it ends well below the cells' lowest transitions. The index is at 633 nm, from ε∞ in a finite field, with that spectrum's dispersion.", "check_against_measurements": {"summary": "Against measurements on dense films and bulk glasses of oxides and oxynitrides, this method's mean error, and its root-mean-square error in a change, were: density 1% low and 5% (45 cases); Young's modulus 18% low and 21% (29 cases); index 1% high and 3% (34 cases); dielectric constant κ 3% low and 37% (76 cases); Tauc gap 13% low and 23% (31 cases, and 1 with no value). Over amorphous materials of all sorts, they were 1% high and 2% for 50 bond lengths, and 1% high and 13% for 53 coordination numbers. No formation energy or thermal conductivity was compared.", "properties": {"density": {"bar": "met", "least_change_taken_as_resolved": "12%"}, "Young's modulus": {"bar": "missed, with an error in a change of 21% (23% among films), against a bar of 11% and 64% for predicting no change", "least_change_taken_as_resolved": "26%"}, "refractive index": {"bar": "missed, with an error in a change of 4.1% among films, against a bar of 3.5% and 19% for predicting no change", "least_change_taken_as_resolved": "7%"}, "dielectric constant κ": {"bar": "missed, with an error in a change of 37% (45% among films), against a bar of 15% and 90% for predicting no change", "least_change_taken_as_resolved": "57%"}, "Tauc gap": {"bar": "missed, with an error in a change of 23%, against a bar of 9% and 39% for predicting no change", "least_change_taken_as_resolved": "26%"}, "mean bond length": {"bar": "missed, with an error in a change of 2.7% among films, against a bar of 2% and 22% for predicting no change", "least_change_taken_as_resolved": "4%"}, "mean coordination number": {"bar": "missed, with an error in a change of 13% (15% among films), against a bar of 10% and 69% for predicting no change", "least_change_taken_as_resolved": "17%"}}}, "atoms_in_the_cell": {"La": 2, "Nb": 22, "O": 70, "Zr": 6}, "density_g_per_cm3": 4.167, "youngs_modulus_gpa": 58.077, "mean_coordination": 5.733, "mean_bond_length_angstrom": 2.021, "formation_energy_ev_per_atom": -3.024, "bulk_modulus_gpa": 46.22, "shear_modulus_gpa": 22.5, "failures": [], "structure_from_the_learned_potential": {"cubic_cell_side_angstrom": 11.758, "positions_angstrom": {"La": [[1.567, 5.529, 6.975], [6.586, 1.777, 6.075]], "Nb": [[8.109, 4.403, 3.415], [7.65, 2.566, 0.745], [0.552, 9.934, 4.277], [6.37, 7.203, 2.103], [6.996, 0.08, 9.633], [7.209, 9.542, 6.728], [4.567, 4.908, 0.262], [2.764, 1.52, 7.481], [8.187, 5.824, 11.014], [3.828, 9.761, 2.469], [4.31, 1.684, 11.175], [0.613, 8.808, 9.159], [2.911, 0.829, 3.707], [8.028, 10.454, 1.249], [10.856, 7.674, 11.721], [1.18, 3.127, 9.997], [5.999, 0.951, 2.716], [7.413, 3.241, 9.315], [10.75, 2.702, 7.9], [4.676, 7.625, 7.94], [1.875, 3.832, 1.739], [10.058, 11.028, 7.454]], "O": [[6.722, 5.808, 3.344], [11.473, 8.34, 3.957], [10.706, 10.741, 5.094], [1.3, 11.679, 3.493], [7.731, 9.248, 4.926], [3.749, 8.453, 6.618], [3.937, 0.153, 2.224], [0.915, 6.007, 4.927], [6.428, 7.854, 7.274], [10.06, 6.098, 10.967], [3.036, 5.272, 1.518], [8.089, 0.804, 1.34], [3.655, 3.083, 0.531], [7.0, 5.106, 9.623], [8.888, 3.508, 1.884], [1.627, 9.758, 5.685], [9.408, 10.559, 2.489], [9.384, 11.306, 9.135], [8.947, 3.241, 8.187], [1.763, 10.072, 9.914], [6.321, 3.705, 7.665], [3.892, 9.676, 0.574], [2.656, 0.802, 5.704], [11.646, 10.143, 7.869], [4.894, 1.47, 4.186], [2.126, 9.284, 2.832], [8.308, 11.361, 6.373], [7.397, 0.556, 4.042], [5.181, 11.743, 10.081], [11.245, 7.111, 1.633], [7.794, 7.532, 10.221], [7.907, 3.435, 4.899], [4.978, 8.289, 2.909], [8.469, 3.804, 11.051], [4.091, 5.87, 7.783], [0.471, 4.655, 2.508], [9.62, 9.144, 0.057], [11.064, 2.866, 9.786], [4.142, 5.032, 10.289], [7.843, 6.186, 1.011], [5.525, 2.723, 9.943], [5.733, 1.408, 0.689], [6.353, 10.819, 2.14], [6.665, 2.738, 2.571], [2.403, 2.541, 3.057], [7.738, 1.617, 10.652], [5.25, 6.678, 0.714], [2.859, 3.537, 7.148], [4.598, 1.845, 7.496], [7.199, 1.274, 8.255], [7.032, 10.14, 8.759], [9.003, 9.234, 7.543], [0.997, 1.927, 8.277], [7.716, 10.643, 11.124], [3.106, 11.432, 8.015], [1.078, 3.161, 0.165], [9.567, 5.479, 3.862], [3.063, 2.455, 9.601], [0.765, 7.977, 11.017], [10.531, 8.338, 9.535], [5.635, 10.594, 6.51], [7.485, 8.641, 1.711], [4.364, 8.672, 9.432], [10.51, 1.072, 6.955], [1.345, 4.761, 9.396], [1.47, 7.596, 8.168], [3.858, 10.682, 4.294], [11.412, 4.046, 6.941], [3.02, 0.406, 11.309], [6.202, 4.075, 0.471]], "Zr": [[8.771, 10.85, 4.389], [4.476, 3.861, 8.44], [3.563, 10.447, 6.274], [11.396, 6.29, 3.543], [8.719, 9.213, 9.789], [3.6, 10.333, 10.48]]}}, "structure_relaxed_by_dft": {"cubic_cell_side_angstrom": 11.671, "positions_angstrom": {"La": [[1.514, 5.456, 6.902], [6.552, 2.021, 6.025]], "Nb": [[8.036, 4.644, 3.293], [7.767, 2.461, 0.736], [0.289, 9.957, 4.149], [6.364, 7.325, 2.161], [7.036, 0.018, 9.477], [7.038, 9.364, 6.619], [4.655, 4.941, 0.261], [2.745, 1.47, 7.481], [8.056, 5.638, 11.224], [3.585, 9.714, 2.33], [4.404, 1.631, 11.141], [0.563, 8.701, 9.078], [2.877, 0.806, 3.711], [8.379, 10.375, 1.181], [10.79, 7.557, 11.61], [1.165, 3.04, 9.974], [5.994, 0.963, 2.762], [7.395, 3.236, 9.26], [10.667, 2.612, 7.847], [4.471, 7.537, 7.81], [1.987, 3.833, 1.751], [9.882, 10.832, 7.267]], "O": [[6.568, 5.998, 3.481], [11.27, 8.287, 3.992], [10.384, 10.639, 5.12], [1.234, 0.021, 3.414], [7.496, 9.107, 4.802], [3.568, 8.29, 6.413], [3.976, 0.133, 2.188], [1.028, 5.998, 4.834], [6.243, 7.686, 7.212], [9.945, 5.934, 11.096], [3.139, 5.295, 1.501], [8.471, 0.786, 1.176], [3.862, 3.081, 0.604], [7.027, 5.077, 9.639], [8.848, 3.53, 1.897], [1.408, 9.816, 5.53], [9.66, 10.446, 2.562], [9.157, 11.157, 8.981], [8.865, 3.208, 8.059], [1.58, 10.03, 9.882], [6.235, 3.78, 7.653], [3.744, 9.643, 0.456], [2.61, 0.774, 5.691], [11.453, 9.975, 7.766], [4.869, 1.433, 4.219], [1.88, 9.254, 2.688], [8.078, 11.148, 6.278], [7.444, 0.873, 4.118], [5.188, 11.671, 9.996], [11.279, 7.164, 1.625], [7.776, 7.398, 10.474], [7.705, 3.695, 4.764], [4.868, 8.376, 2.788], [8.564, 3.698, 10.947], [3.936, 5.769, 7.703], [0.543, 4.645, 2.441], [9.69, 9.193, 0.058], [10.955, 2.83, 9.74], [4.147, 5.058, 10.225], [7.907, 6.08, 1.386], [5.497, 2.741, 9.907], [5.88, 1.245, 0.689], [6.889, 10.852, 2.454], [6.594, 2.708, 2.465], [2.502, 2.57, 3.09], [7.691, 1.593, 10.515], [5.401, 6.69, 0.681], [2.772, 3.449, 7.106], [4.568, 1.814, 7.455], [7.119, 1.274, 8.146], [6.862, 9.943, 8.683], [8.83, 9.03, 7.474], [0.958, 1.823, 8.266], [7.672, 10.525, 11.04], [3.065, 11.262, 8.018], [1.223, 3.053, 0.219], [9.529, 5.569, 3.853], [3.055, 2.394, 9.546], [0.779, 7.736, 10.855], [10.397, 8.178, 9.48], [5.435, 10.36, 6.438], [7.571, 8.656, 1.674], [4.197, 8.624, 9.282], [10.328, 0.998, 6.915], [1.377, 4.668, 9.363], [1.516, 7.557, 8.081], [3.679, 10.573, 4.215], [11.341, 3.92, 6.845], [3.008, 0.458, 11.225], [6.394, 4.198, 0.407]], "Zr": [[8.438, 10.797, 4.225], [4.381, 3.829, 8.419], [3.395, 10.296, 6.19], [11.377, 6.283, 3.493], [8.559, 9.03, 9.699], [3.496, 10.339, 10.243]]}}, "run_times": ["melt and quench on the learned potential PET-MAD-S 1.6 (with VASP's single points, to correct its pressure), 6 runs (97 to 104 atoms): 6,906 to 9,857 s each on 4 vCPUs (AMD EPYC).", "r²SCAN+rVV10 relaxation in VASP, 6 runs (97 to 104 atoms): 831 to 2,914 s each on 16 vCPUs (AMD EPYC, Intel Xeon).", "r²SCAN response to a field in VASP, 4 runs (100 to 104 atoms): 4,248 to 5,199 s each on 16 vCPUs (AMD EPYC).", "r²SCAN+rVV10 force constants in VASP, 4 runs (100 to 104 atoms): 575 to 1,360 s each on 16 vCPUs (AMD EPYC, Intel Xeon).", "r²SCAN+rVV10 elastic constants in VASP, 6 runs (97 to 104 atoms): 1,005 to 1,992 s each on 16 vCPUs (AMD EPYC, Intel Xeon).", "HSE06 levels in VASP, 4 runs (100 to 104 atoms): 301 to 777 s each on 16 vCPUs (AMD EPYC, Intel Xeon).", "r²SCAN optical spectrum in VASP, 4 runs (100 to 104 atoms): 943 to 1,706 s each on 16 vCPUs (AMD EPYC, Intel Xeon).", "r²SCAN response to a field in VASP (again, by damped steps, as the Born charges had missed their sum rule), 2 runs (100 to 101 atoms): 3,993 to 5,044 s each on 16 vCPUs (AMD EPYC, Intel Xeon)."]}